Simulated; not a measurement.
{"formula": "CsCuHfTe2Se", "space_group": "P2_1/m", "property": "orbital make-up of the electronic states", "method": {"name": "r²SCAN+rVV10, with Löwdin's projections of the states", "program": "our DFT code", "known_error": "In our tests on 61 crystals, our DFT code and VASP agreed within 0.05 eV on a centre and 1 point on a share nine times in ten, but another choice of orbitals often changes a share by 10 to 60% of itself, and typically moves a centre by 0.1 eV, or by 0.3 for an early metal's d and 0.7 for a metal's p."}, "notes": ["Our DFT code projects the states on free atoms' orbitals, made orthogonal by Löwdin's method, and our own script averages over energy, so counts and shares are approximate.", "A shell's centre is the mean energy of the middle 80% of its filled states, over all its element's atoms, and its marks are the means around their 10% and 90% points. Its count includes its share of the bonds, so a formally empty shell has one too.", "Energies are from the valence-band top, and states are counted down to −12 eV, or −17 for Cs 5p, Hf 5d, Te 5s, Te 5p and Se 4p. A shell may have gaps between its marks, so its centre is a mean and needn't be a level. Weight in a distant band can pull a mark far out, and the centre too.", "The shares of the highest filled and the lowest empty state are means over any states that are degenerate with them. Those within 0.3 eV can differ, since a flatter band nearby can outweigh that state.", "The rest of the states lies in shells that aren't named, such as most elements' outer s, or in no orbital, as between the atoms. Most metals' empty p shells aren't projected on, so their neighbours' counts and shares take in part of that weight.", "The empty d shell of Cs isn't projected on, so the other atoms' shares take in part of that weight.", "These states are calculated without spin–orbit coupling, which would split Cs 5p, Hf 5d, Se 4p and Te 5p.", "The remaining notes are on the crystal's structure and ground state.", "r²SCAN+rVV10 puts Cu's and Ag's filled d levels too high, so such a compound's gap is typically 0.6 to 1.1 eV too narrow, and can close."], "structure": {"cell": {"a": 9.352, "b": 4.06, "c": 10.644, "beta": 116.56}, "sites": [["Cs", "2e", 0.0004, 0.25, 0.2305], ["Cu", "2e", 0.481, 0.25, 0.8987], ["Hf", "2e", 0.5279, 0.25, 0.3457], ["Te", "2e", 0.2477, 0.25, 0.6435], ["Te", "2e", 0.3245, 0.25, 0.0553], ["Se", "2e", 0.6512, 0.25, 0.6302]], "relaxed_in": "r²SCAN+rVV10", "starting_structure": "a calculated one from the Open Quantum Materials Database"}, "values": {"filled_shells": {"Cs 5p": {"electrons_per_atom": 6.0, "centre_eV": -9.64, "lower_mark_eV": -10.0, "upper_mark_eV": -9.4}, "Cu 3d": {"electrons_per_atom": 9.8, "centre_eV": -2.77, "lower_mark_eV": -3.9, "upper_mark_eV": -1.5}, "Hf 5d": {"electrons_per_atom": 2.8, "centre_eV": null, "lower_mark_eV": null, "upper_mark_eV": -1.5}, "Te 5s": {"electrons_per_atom": 1.8, "centre_eV": -11.69, "lower_mark_eV": -12.2, "upper_mark_eV": -8.6}, "Te 5p": {"electrons_per_atom": 4.7, "centre_eV": -3.13, "lower_mark_eV": -5.1, "upper_mark_eV": -1.3}, "Se 4p": {"electrons_per_atom": 4.7, "centre_eV": -3.7, "lower_mark_eV": -5.3, "upper_mark_eV": -1.9}}, "shares_within_0.3_eV_of_the_valence_band_top_percent": {"Te 5p": 54, "Cu 3d": 25, "Hf 5d": 15, "Se 4p": 3, "the rest": 2}, "shares_within_0.3_eV_of_the_conduction_band_bottom_percent": {"Hf 5d": 71, "Se 4p": 9, "Te 5p": 5, "Cu 3d": 1, "Te 5s": 1, "the rest": 13}, "shares_of_the_highest_filled_state_percent": {"Te 5p": 58, "Cu 3d": 23, "Hf 5d": 13, "Se 4p": 5, "the rest": 1}, "shares_of_the_lowest_empty_state_percent": {"Hf 5d": 74, "Se 4p": 8, "Te 5p": 2, "Te 5s": 1, "the rest": 14}}, "ground_state": {"method": "r²SCAN+rVV10", "program": "our DFT code", "energy_above_hull_meV_per_atom": 0, "magnetic_order": "none"}, "notes_on_the_results": {"notes": ["Part of Hf 5d lies far down, among the s bands, which pull its lower mark down to −10.0 eV, and can pull its centre too, which comes out at −3.88 eV, so neither is given as a value.", "The highest energy at which Cs 5p holds most of the states is −9.26 eV, and the next band begins 3.40 eV above that."]}, "run_times": {"this_property": ["Our DFT code, r²SCAN+rVV10 single point with density of states (12 atoms, 84 k-points, 588-point k-mesh for the density of states): 65 s on 16 vCPUs (Intel Xeon)."]}}